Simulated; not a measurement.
{"formula": "TiMnCo2", "space_group": "Fm-3m", "property": "relaxed structure and formation energy", "method": {"name": "r²SCAN", "program": "dft", "known_error": "On magnetic metals in our tests, it missed measured formation enthalpies by 0.08 eV per atom and volumes by 2% on average."}, "notes": ["A learned potential took the relaxation's first steps, and DFT finished it. No distortion of lower symmetry was looked for, except any that an order of spins or orbitals brings, so the crystal may be unstable against one.", "The hull is built from a list of measured and predicted phases of these elements, in the same method. Most of those were relaxed by a learned potential and then loosely by DFT, which in a few left the potential's cell as it was.", "In our tests the cohesive energies of 22 transition metals missed by 0.4 eV per atom on average, and a compound carries its elements' errors in proportion.", "The states at the Fermi level are averaged over about 0.1 eV.", "The formation energy is relative to ω-Ti (lower in r²SCAN than its usual form), antiferromagnetic δ-Mn (lower in r²SCAN than its usual form) and ferromagnetic fcc Co (lower in r²SCAN than its usual form).", "Our list of phases has no other structure of this formula, so none was compared.", "The relaxed crystal is itself among the listed phases, one from the Materials Project.", "r²SCAN puts the magnetic metals Cr, Fe and Co too low in energy beside many of their compounds, so one that has been made can seem unstable, most of all where that element is among its competing phases. In our tests, the formation energies of CoSb, Co₂P, Zr₂Co, HfCo₂, FeGe, FeSi and Cr₃Si lay about 0.1 to 0.2 eV per atom above measured ones, but those of Pt's alloys with Cr or Fe (CrPt₃, FePt, FePt₃ and Fe₃Pt) lay about as far below.", "r²SCAN can give a metal moments that are too large, or that the real one lacks, and can choose the wrong order."], "structure": {"cell": {"a": 5.848}, "sites": [["Ti", "4a", 0, 0, 0], ["Mn", "4b", 0.5, 0.5, 0.5], ["Co", "8c", 0.25, 0.25, 0.25]], "relaxed_in": "r²SCAN", "before_relaxation": {"source": "a calculated one from the Open Quantum Materials Database", "space_group": "Fm-3m", "cell": {"a": 5.808}, "sites": [["Ti", "4a", 0, 0, 0], ["Mn", "4b", 0.5, 0.5, 0.5], ["Co", "8c", 0.25, 0.25, 0.25]]}}, "values": {"formation_energy_eV_per_atom": -0.378, "energy_above_hull_meV_per_atom": 0, "cohesive_energy_eV_per_atom": 4.72, "band_gap_eV": 0.0, "states_at_fermi_level_per_eV_per_atom": 0.36, "unenhanced_sommerfeld_coefficient_mJ_per_K2_per_mol_of_atoms": 0.85, "density_g_per_cm3": 7.33, "volume_Å3_per_atom": 12.5, "magnetic_order": "ferrimagnetic", "kind_of_order_is_decided_in_this_method": true, "net_moment_μB_per_formula_unit": 5.01, "dimensions_of_bonding": 3, "is_polar": false, "nearest_neighbours_Å": {"Mn–Co": 2.53, "Ti–Co": 2.53}, "neighbours": {"Ti": "8 Co at 2.53 Å and 6 Mn at 2.92 Å", "Mn": "8 Co at 2.53 Å and 6 Ti at 2.92 Å", "Co": "4 Ti at 2.53 Å, 4 Mn at 2.53 Å and 6 Co at 2.92 Å"}, "lowest_mixture_of_other_formulas": [{"formula": "Ti2MnCo3", "space_group": "P-3m1", "share_of_atoms": 0.6, "formation_energy_eV_per_atom": -0.4, "structure_is_by_analogy": true}, {"formula": "TiMn3Co4", "space_group": "Im-3m", "share_of_atoms": 0.4, "formation_energy_eV_per_atom": -0.277, "structure_is_from": "Alexandria"}], "energy_above_that_mixture_meV_per_atom": -27}, "run_times": {"relaxation_and_ground_state": ["The learned potential PET-OMat, first guess at the structure, which DFT may not use (4 atoms): 9 s on 4 vCPUs (AMD EPYC).", "r²SCAN single point, 10 runs (spin-polarised): from 6 s to 77 s (both of those: 4 atoms, 1,024 k-points, light settings) on 4 vCPUs, summing to 5.2 min.", "r²SCAN single point (16 atoms, 256 k-points, spin-polarised, light settings): 14 s on 16 vCPUs (AMD EPYC).", "r²SCAN relaxation (4 atoms, 9×9×9 k-mesh, spin-polarised, 6 steps): 23 s on 4 vCPUs (AMD EPYC).", "r²SCAN relaxation, 3 runs (spin-polarised): from 46 s (4 atoms, 16×16×16 k-mesh, 2 steps) to 90 s (8 atoms, 392 k-points, 6 steps) on 16 vCPUs, summing to 3.0 min.", "r²SCAN single point with band energies (4 atoms, 16×16×16 k-mesh, bands at 145 k-points, spin-polarised): 38 s on 4 vCPUs (Intel Xeon).", "Together these used 78 vCPU-minutes."]}}